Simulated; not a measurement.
{"formula": "SrCu2O4", "space_group": "I4_1/a", "property": "quasiparticle band gap", "method": {"name": "G₀W₀ from r²SCAN with the DFT code's correction for the incomplete basis, without phonons or spin–orbit coupling, but for the values that name the coupling", "program": "The DFT code, with the basis correction from", "known_error": "In our tests on 40 compounds of Cu, G₀W₀ from r²SCAN with the basis correction and the self-energy's diagonal alone missed 26 measured band gaps by 0.3 eV on average (by 14% in the median) and by 0.8 at worst, and was too wide in 6 and too narrow in 20. It lay from 0.19 eV below to 0.78 eV above the 14 measured optical gaps, which excitons can lower, and differed from them by 7% in the median. Spin–orbit coupling was included in those tests."}, "notes": ["For the gap with spin–orbit coupling, each band edge is moved as the coupling moves it in r²SCAN.", "Coordinates of k are in the reciprocal axes of the conventional cell."], "caution": "Some of these results are doubtful; see the notes after them.", "values": {"band_gap_eV": 1.78, "gap_type": "direct, or nearly so", "valence_top_at": "Γ", "conduction_bottom_at": "Γ", "least_direct_gap_eV": 1.78, "numerical_error_eV": 0.25, "quasiparticle_weight_at_valence_top": 0.64, "quasiparticle_weight_at_conduction_bottom": 0.66, "gap_between_the_same_states_in_r²SCAN_eV": 1.03, "gap_between_the_same_states_with_bare_exchange_eV": 10.1, "band_gap_with_spin_orbit_eV": 1.78, "least_direct_gap_with_spin_orbit_eV": 1.78}, "structure": {"origin_choice": 2, "cell": {"a": 5.954, "c": 9.464}, "sites": [["Sr", "4a", 0, 0.25, 0.125], ["Cu", "8d", 0, 0, 0.5], ["O", "16f", 0.1426, 0.0103, 0.3283]], "relaxed_in": "r²SCAN", "starting_structure": "a calculated one, made by putting other elements into a structure from the Materials Project or the Crystallography Open Database and relaxing it with the learned potential PET-OMat"}, "ground_state": {"method": "r²SCAN", "program": "dft", "energy_above_hull_meV_per_atom": 0, "band_gap_eV": 1.02, "magnetic_order": "none"}, "notes_on_the_results": {"notes": ["Other k-points, in another valley or along a flat band, lie so near an edge in energy that whether the gap is direct is too close to tell. Taken at face value, the valence band is 0.02 eV lower at a point near k = (0.13, 0.4, 0) than at Γ.", "On 64 k-points, with the screening and the empty bands cut off at 100 eV, G₀W₀'s gap is an unconverged 1.91 eV between the final edge states. Extrapolating the mesh, from 32 and 64 points, changes that by 0.00 eV. The DFT code's own correction for the incomplete basis, taken from two further runs on that finer mesh, one without it and one with it and with the program's own choice of bands and screening cutoff, changes it by −0.14 eV. The numerical error is about ±0.25 eV, mostly from the basis. The basis's share of that error isn't measured for this crystal, but is taken as 40% of the correction, and at least 0.25 eV.", "The compact d levels of Cu converge very slowly with the basis in GW, so where they form a band edge, the gap rests on the DFT code's correction for that basis, and may be off by a few tenths of an eV.", "Spin–orbit coupling changes r²SCAN's gap by under 0.02 eV.", "As is usual, this G₀W₀ takes only the self-energy's diagonal, and linearises the quasiparticle equation. The weights Z are from the runs without the basis correction.", "The DFT code gives the quasiparticle levels and their correction for the basis, and our own scripts extrapolate them in k-points and interpolate them onto a denser mesh of k-points."]}, "run_times": {"this_property": ["G₀W₀@r²SCAN quasiparticle energies with their ground state (14 atoms, 32 k-points, 453 bands, 100 eV screening cutoff): 33 s on 4 vCPUs (Intel Xeon).", "G₀W₀@r²SCAN quasiparticle energies with their ground state (14 atoms, 4×4×4 k-mesh, 453 bands, 100 eV screening cutoff): 11 s on 16 vCPUs (AMD EPYC).", "r²SCAN single point with band energies, 2 runs (14 atoms, 4×4×4 k-mesh): 10 s (bands at 11 k-points) and 10 s (bands at 2 k-points) on 4 vCPUs (Intel Xeon).", "G₀W₀@r²SCAN quasiparticle energies without the basis correction, with their ground state (14 atoms, 4×4×4 k-mesh, 453 bands, 100 eV screening cutoff): 49 s on 4 vCPUs (Intel Xeon).", "G₀W₀@r²SCAN quasiparticle energies with the basis correction, with their ground state (14 atoms, 4×4×4 k-mesh, 317 bands, 100 eV screening cutoff): 64 s on 4 vCPUs (Intel Xeon).", "r²SCAN+SOC single point with band energies (14 atoms, 4×4×4 k-mesh, with a search for the band edges over many further k-points): 13 s on 16 vCPUs (Intel Xeon).", "Together these used 17 vCPU-minutes."]}}